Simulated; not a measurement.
{"formula": "BaSrMgSbAs", "space_group": "Cmc2_1", "property": "Bader charges", "method": {"name": "r²SCAN+rVV10, with Bader's analysis of the density", "program": "our DFT code", "known_error": "In our tests on over 100 crystals, our DFT code's and VASP's mean charges of an element differed by 0.01 e in the median, and by about 0.3 e at most, in perchlorates, where our DFT code's match a calculation with all the electrons."}, "notes": ["A Bader charge is not an oxidation state: in a salt it's usually smaller, and in an alloy it also counts how the atoms share the space.", "Our own script averages the atoms' charges, and gives any maximum of the density on a bond between two like atoms of a non-metal or metalloid to those atoms.", "The values leave out spin–orbit coupling.", "The remaining notes are on the crystal's structure and ground state.", "Without spin–orbit coupling, a narrow gap in r²SCAN+rVV10 of a compound of Sb, Te, Hg or Tl can be too wide as well as too narrow."], "structure": {"cell": {"a": 4.587, "b": 16.967, "c": 8.522}, "sites": [["Ba", "4a", 0, 0.0499, 0], ["Sr", "4a", 0, 0.2108, 0.3582], ["Mg", "4a", 0, 0.4008, 0.1473], ["Sb", "4a", 0, 0.4358, 0.8065], ["As", "4a", 0, 0.1755, 0.7173]], "relaxed_in": "r²SCAN+rVV10", "starting_structure": "a calculated one from the Open Quantum Materials Database"}, "values": {"mean_charges_e": {"Ba": 1.24, "Sr": 1.43, "Mg": 1.52, "Sb": -2.02, "As": -2.17}, "mean_basin_volumes_Å3": {"Ba": 29.9, "Sr": 22.9, "Mg": 8.2, "Sb": 52.6, "As": 52.3}}, "ground_state": {"method": "r²SCAN+rVV10", "program": "our DFT code", "energy_above_hull_meV_per_atom": 50, "magnetic_order": "none"}, "run_times": {"this_property": ["Our DFT code, r²SCAN+rVV10 single point with Bader charges (10 atoms, 144 k-points): 49 s on 4 vCPUs (AMD EPYC)."]}}